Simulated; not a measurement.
{"formula": "ZnAsF5", "space_group": "C2/c", "property": "lattice thermal conductivity", "of": {"temperature_K": 600}, "method": {"name": "the phonons' Boltzmann equation with three-phonon, four-phonon and isotope scattering, and wave-like tunnelling between branches, on forces from r²SCAN", "program": "The DFT code, phono3py 4.13 and FourPhonon 1.3, with our own scripts for the force constants", "known_error": "In our tests near 300 K, some in PBEsol, crystals that were too anharmonic for this method or had imaginary modes came out at 0.3 to 4 times the measured value."}, "notes": ["The crystal is taken as perfectly ordered, and any mixing of its elements on one kind of site, as in a solid solution, would usually lower the conductivity, and greatly if their masses differ widely.", "An element's sites are numbered in the order in which the structure lists them.", "Wavevectors q are in the reciprocal axes of the conventional cell.", "The remaining notes are on the crystal's structure and ground state.", "The gap of a halide in r²SCAN is typically 25 to 35% too narrow, by our tests."], "caution": "Some of these results are doubtful; see the notes after them.", "values": {"conductivity_W_per_m_K": null}, "structure": {"cell": {"a": 7.144, "b": 7.391, "c": 7.218, "beta": 102.6}, "sites": [["Zn", "4a", 0, 0, 0], ["As", "4e", 0, 0.441, 0.25], ["F", "4e", 0, 0.9152, 0.25], ["F", "8f", 0.1027, 0.2704, 0.1307], ["F", "8f", 0.2216, 0.4242, 0.4632]], "relaxed_in": "r²SCAN", "starting_structure": "a calculated one from the Alexandria database"}, "ground_state": {"method": "r²SCAN", "program": "dft", "energy_above_hull_meV_per_atom": 96, "magnetic_order": "none"}, "notes_on_the_results": {"notes": ["The conductivity isn't settled, since at 600 K the calculated widths of its phonons are on average 19.9% of their frequencies, counting none as over 100%, and we trust this perturbation theory only up to 8%. Without four-phonon scattering, whose calculated rates are unsure once they are so high, the mean width would be 13.2%. The fitted force constants give no imaginary phonon.", "The solution itself came to 1.18 W/(m K), as a mean over directions. That and the figures below may be far off, and count as no values. In our tests, crystals that were too anharmonic mostly came out at 0.4 to 0.9 times their measured conductivities, but CuI at 4 times. The force constants were fitted to the forces in 100 randomly displaced supercells, with Born charges found by perturbation theory with r²SCAN.", "By direction, the solution came to 1.42 W/(m K) along a, 0.67 along b and 1.26 along c, and its principal values are 0.67, 1.02 and 1.85. The lowest lies along b.", "The heat capacity is 2.99 MJ/(m³ K). In displacements as large as classical thermal motion's, the cubic forces are 28% of the harmonic ones. The strongest bonds set that figure, which says little of a loosely held atom. Over all the modes, most of which carry little heat, the phonons' widths are on average 19.9% of their frequencies, and would be 13.2% without four-phonon scattering. Four-phonon collisions make 32% of the scattering of those that carry the heat.", "Half of the heat is carried by phonons below 46 cm⁻¹, and nine tenths below 349, in a spectrum that reaches 657. Half is carried by free paths of over 1.8 nm, in modes that hold 1.8% of the heat capacity. Half is carried by phonons that are faster than 2.0 km/s, and half by those that live longer than 0.91 ps. These medians follow whichever modes still carry the heat, so more scattering can raise them. Those figures are of the mean over directions. In the worst one, half of the heat is carried by modes that hold 0.53% of the heat capacity, and the carriers' velocities have a median component that way of 1.3 km/s, and their lifetimes a median of 1.2 ps. In the best, those are 0.93%, 2.0 km/s and 0.97 ps.", "By frequency, in steps of 50 cm⁻¹ from zero, the shares of the heat are 54, 19, 5, 4, 3, 3, 3, 2, 2 and 1%, with 4% above 500. By branch, counted from the lowest at each wavevector, the first 6 carry 25, 20, 19, 3, 3 and 1%, and the other 36 together 29%.", "These are the 8 modes with the largest shares of the heat on this mesh of 490 wavevectors, each with its number of equivalent wavevectors, its frequency, speed and lifetime, and their joint share: branch 3 at q = (1/7, 0, 0), ×2, 32 cm⁻¹, 4.8 km/s, 4.2 ps, 3.0%; branch 1 at q = (0, 1/5, 1/7), ×4, 20 cm⁻¹, 3.3 km/s, 4.1 ps, 3.0%; branch 2 at q = (0, 0, 1/7), ×2, 19 cm⁻¹, 3.1 km/s, 8.1 ps, 2.4%; branch 3 at q = (0, 0, 1/7), ×2, 28 cm⁻¹, 4.0 km/s, 3.9 ps, 1.9%; branch 3 at q = (1/7, 1/5, 0), ×4, 37 cm⁻¹, 3.7 km/s, 2.0 ps, 1.8%; branch 2 at q = (1/7, 0, −1/7), ×2, 17 cm⁻¹, 3.2 km/s, 5.5 ps, 1.7%; branch 3 at q = (0, 1/5, 0), ×2, 29 cm⁻¹, 3.1 km/s, 2.6 ps, 1.2%; branch 2 at q = (0, 1/5, 1/7), ×4, 25 cm⁻¹, 2.0 km/s, 3.9 ps, 1.1%. The modes nearest Γ also stand for the longer waves that the mesh misses, so their shares, and those of the lowest frequencies, depend on the mesh. The four-phonon rates are sampled at random, so the lifetime and share of a mode that is scattered mostly that way can be far off.", "It would be 20% higher without four-phonon scattering, the same with one isotope of each element, and the same by relaxation times, which treat every collision as resisting the flow. Tunnelling between modes gives 61% of it, or 0.71 W/(m K), which is left out of the shares of the heat above. Our own correction for the longest sound waves, which phono3py's mesh samples poorly, gives 4% of the conductivity. In grains of 100 nm, whose walls scatter every phonon, it is 1.15 W/(m K), or 97% as much. That includes 0.71 W/(m K) of tunnelling, which was calculated again with the walls' scattering added to the modes' widths. Of the heat in those grains, tunnelling aside, half is carried below 47 cm⁻¹ and nine tenths below 360, and the lowest three branches carry 62%. With tunnelling, the conductivity within such a grain is 1.39 W/(m K) along a, 0.66 along b and 1.24 along c. Tunnelling isn't calculated again for the mean values without four-phonon scattering and with one isotope of each element, but is held at 0.71 W/(m K).", "By the fitted force constants, the lowest optical mode at Γ is 47 cm⁻¹, with 55% of its kinetic energy on F (34% on F3 and 18% on F2), 32% on Zn and 13% on As; and the lowest mode of the waves that double the cell, at q = (1/2, 1/2, 0), is 36 cm⁻¹, with 43% of its kinetic energy on As, 31% on F (14% on F2 and 12% on F3) and 26% on Zn. Under 40 cm⁻¹ the fit can be off by tens of cm⁻¹, and can hide a weak instability. A mode can be low because its atoms are heavy, so these shares needn't show which atom is held most loosely.", "At 600 K its phonons are strongly damped. Heat then also shifts their frequencies, which is left out, and can change the value by a third or more.", "A separate calculation of its harmonic spectrum, by frozen waves, found no imaginary mode at its own wavevectors.", "The remaining notes are on the crystal's structure and ground state.", "The crystal's relaxation moved far from the starting structure."]}, "run_times": {"this_property": ["Drawing of randomly displaced supercells: 1 s on 4 vCPUs (AMD EPYC).", "r²SCAN single point, 26 runs: from 12 s (42 atoms, 2×2×2 k-mesh) to 29 s (56 atoms, 6 k-points) on 4 vCPUs, summing to 9.8 min.", "r²SCAN single point, 78 runs: from 4 s (56 atoms, 2×2×2 k-mesh) to 25 s (70 atoms, 12 k-points) on 16 vCPUs, summing to 13 min.", "r²SCAN DFPT permittivity and Born charges with their ground state (14 atoms, 50 k-points, further k-points of its own for the field's response): 5 s on 16 vCPUs (AMD EPYC).", "phono3py and FourPhonon, phonon Boltzmann transport with three-phonon scattering and randomly sampled four-phonon processes, after a fit of force constants to given forces (14 atoms, 490 three-phonon q-points): 4.6 min on 16 vCPUs (Intel Xeon).", "Together these used 5.5 vCPU-hours."]}}